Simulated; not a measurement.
{"formula": "SbAs2", "space_group": "C2/m", "property": "relaxed structure and formation energy", "method": {"name": "r²SCAN+rVV10", "program": "dft", "known_error": "On layered crystals in our tests, it missed measured formation enthalpies by 0.08 eV per atom and volumes by 1.9% on average. Its competing phases and elements may have used any of our builds. Put on one zero, their energies agreed within 0.13 meV per atom in nine of ten, but about one magnetic run in fifty ended in another state."}, "notes": ["A learned potential took the relaxation's first steps, and DFT finished it. No distortion of lower symmetry was looked for, except any that an order of spins or orbitals brings, so the crystal may be unstable against one.", "The values with spin–orbit coupling rest on a further run, with no atom moved. All the others leave it out.", "The hull is built from a list of measured and predicted phases of these elements, in the same method. Most of those were relaxed by a learned potential and then loosely by DFT, which in a few left the potential's cell as it was.", "The states at the Fermi level are averaged over about 0.1 eV.", "A label such as As1 counts that element's sites, in the structure's order.", "The formation energy is relative to rhombohedral Sb and grey As."], "structure": {"cell": {"a": 11.931, "b": 3.426, "c": 8.688, "beta": 112.83}, "sites": [["Sb", "4i", 0.0657, 0, 0.1761], ["As", "4i", 0.1451, 0, 0.7815], ["As", "4i", 0.3875, 0, 0.431]], "relaxed_in": "r²SCAN+rVV10", "before_relaxation": {"source": "a calculated one from the Alexandria database", "space_group": "C2/m", "cell": {"a": 12.117, "b": 3.467, "c": 8.796, "beta": 111.15}, "sites": [["Sb", "4i", 0.0667, 0, 0.1723], ["As", "4i", 0.1416, 0, 0.7755], ["As", "4i", 0.3895, 0, 0.4362]]}}, "values": {"formation_energy_eV_per_atom": 0.084, "energy_above_hull_meV_per_atom": 91, "cohesive_energy_eV_per_atom": 2.89, "band_gap_eV": 0.0, "states_at_fermi_level_per_eV_per_atom": 0.13, "unenhanced_sommerfeld_coefficient_mJ_per_K2_per_mol_of_atoms": 0.31, "density_g_per_cm3": 5.51, "volume_Å3_per_atom": 27.28, "magnetic_order": "none", "formation_energy_with_spin_orbit_eV_per_atom": 0.083, "band_gap_with_spin_orbit_eV": 0.0, "states_at_fermi_level_with_spin_orbit_per_eV_per_atom": 0.14, "dimensions_of_bonding": 2, "is_polar": false, "nearest_neighbours_Å": {"As–As": 2.44, "Sb–As": 2.68}, "neighbours": {"Sb": "1 As at 2.68 Å and 1 Sb at 2.85 Å (As–Sb–Sb 90°) [3 more As at 3.61 to 3.66 Å]", "As1": "2 As at 2.44 Å and 1 Sb at 2.68 Å", "As2": "3 As (2 at 2.44 and 1 at 2.48 Å)"}, "lowest_mixture_of_other_formulas": [{"formula": "SbAs", "space_group": "R3m", "share_of_atoms": 0.667, "formation_energy_eV_per_atom": -0.011, "structure_is_from": "the Materials Project"}, {"formula": "As", "share_of_atoms": 0.333}], "energy_above_that_mixture_meV_per_atom": 91}, "notes_on_the_results": {"notes": ["The strongest bonds, judged by their lengths, form layers, and the shortest contact between those is Sb–As at 3.61 Å.", "Another structure of this formula, one from Alexandria in space group C2/m too but with its atoms arranged differently, lies 48 meV per atom below the crystal. That structure has a formation energy of 0.035 eV per atom and 24.9 Å³ per atom, and is listed with 6 atoms in its primitive cell. On its own mesh of k-points, that structure's gap is zero in r²SCAN+rVV10.", "No moments survive from a start with parallel spins."]}, "run_times": {"relaxation_and_ground_state": ["The learned potential PET-MAD, first guess at the structure, which DFT may not use (6 atoms): 12 s on 4 vCPUs (AMD EPYC).", "r²SCAN+rVV10 single point, 2 runs (6 atoms): 16 s (225 k-points, light settings) and 22 s (54 k-points, spin-polarised) on 4 vCPUs (Intel Xeon).", "r²SCAN+rVV10 single point (6 atoms, 225 k-points, spin-polarised, light settings): 4 s on 16 vCPUs (AMD EPYC).", "r²SCAN+rVV10 relaxation, 2 runs (6 atoms): 10 s (270 k-points, 9 steps) and 19 s (600 k-points, 7 steps) on 16 vCPUs.", "r²SCAN+rVV10 single point with band energies (6 atoms, 288 k-points, bands at 420 k-points): 13 s on 16 vCPUs (Intel Xeon).", "r²SCAN+rVV10 single point with density of states (6 atoms, 135 k-points, 1,080-point k-mesh for the density of states): 11 s on 16 vCPUs (Intel Xeon).", "r²SCAN+rVV10+SOC single point with density of states (6 atoms, 135 k-points, 1,080-point k-mesh for the density of states): 17 s on 16 vCPUs (AMD EPYC).", "Together these used 23 vCPU-minutes."]}}